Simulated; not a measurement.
{"formula": "Ca2Pd3P3", "space_group": "Immm", "property": "Bader charges", "method": {"name": "r²SCAN, with Bader's analysis of the density", "program": "our DFT code", "known_error": "In our tests on over 100 crystals, our DFT code's and VASP's mean charges of an element differed by 0.01 e in the median, and by about 0.3 e at most, in perchlorates, where our DFT code's match a calculation with all the electrons."}, "notes": ["Sites are numbered by element in the order of the structure's list, and are given only where an element's atoms differ by 0.05 e or more.", "A Bader charge is not an oxidation state: in a salt it's usually smaller, and in an alloy it also counts how the atoms share the space.", "Our own script averages the atoms' charges, and gives any maximum of the density on a bond between two like atoms of a non-metal or metalloid to those atoms.", "Electrons between the atoms, as in an electride, count as an atom's unless the density has a maximum there."], "structure": {"cell": {"a": 4.071, "b": 4.113, "c": 34.006}, "sites": [["Ca", "4i", 0, 0, 0.1775], ["Ca", "4j", 0.5, 0, 0.4279], ["Pd", "2a", 0, 0, 0], ["Pd", "2c", 0.5, 0.5, 0], ["Pd", "4j", 0.5, 0, 0.1108], ["Pd", "4j", 0.5, 0, 0.2488], ["P", "4i", 0, 0, 0.2901], ["P", "4i", 0, 0, 0.3548], ["P", "4j", 0.5, 0, 0.0416]], "relaxed_in": "r²SCAN", "starting_structure": "a calculated one, made by putting other elements into a structure from the Materials Project or the Crystallography Open Database and relaxing it with the learned potential PET-OMat"}, "values": {"mean_charges_e": {"Ca": 1.44, "Pd": -0.36, "P": -0.6}, "charges_of_unlike_sites_e": {"Pd1": -0.21, "Pd2": -0.22, "Pd3": -0.63, "Pd4": -0.24, "P1": -0.46, "P2": -0.74, "P3": -0.6}, "mean_basin_volumes_Å3": {"Ca": 13.1, "Pd": 19.3, "P": 19.4}}, "ground_state": {"method": "r²SCAN", "program": "our DFT code", "energy_above_hull_meV_per_atom": 0, "magnetic_order": "none"}, "run_times": {"this_property": ["Our DFT code, r²SCAN single point with Bader charges (16 atoms, 288 k-points): 16 s on 16 vCPUs (AMD EPYC)."]}}